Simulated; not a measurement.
{"formula": "Ga3Al", "space_group": "Cmmm", "property": "relaxed structure and formation energy", "method": {"name": "r²SCAN", "program": "dft", "known_error": "On alloys and other crystals with few anions or none in our tests, it missed measured formation enthalpies by 0.05 eV per atom and volumes by 1.5% on average. Its competing phases and elements may have used any of our builds. Put on one zero, their energies agreed within 0.13 meV per atom in nine of ten, but about one magnetic run in fifty ended in another state."}, "notes": ["A learned potential took the relaxation's first steps, and DFT finished it. No distortion of lower symmetry was looked for, except any that an order of spins or orbitals brings, so the crystal may be unstable against one.", "The hull is built from a list of measured and predicted phases of these elements, in the same method. Most of those were relaxed by a learned potential and then loosely by DFT, which in a few left the potential's cell as it was.", "The states at the Fermi level are averaged over about 0.1 eV.", "A label such as Ga1 counts that element's sites, in the structure's order.", "The formation energy is relative to α-Ga and fcc Al."], "caution": "Some of these results are doubtful; see the notes after them.", "structure": {"cell": {"a": 5.8, "b": 8.022, "c": 2.947}, "sites": [["Ga", "2a", 0, 0, 0], ["Ga", "4f", 0.25, 0.25, 0.5], ["Al", "2b", 0.5, 0, 0]], "relaxed_in": "r²SCAN", "before_relaxation": {"source": "a calculated one from the Alexandria database", "space_group": "Cmmm", "cell": {"a": 5.792, "b": 8.619, "c": 2.9}, "sites": [["Ga", "2a", 0, 0, 0], ["Ga", "4f", 0.25, 0.25, 0.5], ["Al", "2b", 0.5, 0, 0]]}}, "values": {"formation_energy_eV_per_atom": 0.126, "energy_above_hull_meV_per_atom": 126, "cohesive_energy_eV_per_atom": 2.9, "band_gap_eV": 0.0, "states_at_fermi_level_per_eV_per_atom": 0.36, "unenhanced_sommerfeld_coefficient_mJ_per_K2_per_mol_of_atoms": 0.86, "density_g_per_cm3": 5.72, "volume_Å3_per_atom": 17.14, "magnetic_order": "none", "dimensions_of_bonding": 3, "is_polar": false, "nearest_neighbours_Å": {"Ga–Al": 2.88, "Ga–Ga": 2.88}, "neighbours": {"Ga1": "10 Ga (8 at 2.88 and 2 at 2.95 Å) and 2 Al at 2.90 Å [cuboctahedron]", "Ga2": "8 Ga (4 at 2.88, 2 at 2.90 and 2 at 2.95 Å) and 4 Al at 2.88 Å [cuboctahedron]", "Al": "10 Ga (8 at 2.88 and 2 at 2.90 Å) and 2 Al at 2.95 Å [cuboctahedron]"}, "lowest_mixture_of_other_formulas": [{"formula": "Ga", "share_of_atoms": 0.75}, {"formula": "Al", "share_of_atoms": 0.25}], "energy_above_that_mixture_meV_per_atom": 126}, "notes_on_the_results": {"notes": ["In a separate calculation of its elastic constants at 0 K, a strain lowered the structure's energy, so it came out mechanically unstable. These values are for it undistorted.", "Another structure of this formula, one from the Materials Project in space group I4/mmm, lies 3 meV per atom above the crystal, which counts as a tie, and has nearly the same volume.", "No lower state came from starting with parallel or opposed spins."]}, "run_times": {"relaxation_and_ground_state": ["The learned potential PET-MAD, first guess at the structure, which DFT may not use (4 atoms): 11 s on 4 vCPUs (Intel Xeon).", "r²SCAN single point, 9 runs: from 5 s (4 atoms, 432 k-points, light settings) to 13 s (8 atoms, 216 k-points, spin-polarised, light settings) on 4 vCPUs (AMD EPYC), summing to 90 s.", "r²SCAN relaxation (4 atoms, 600 k-points, 9 steps): 15 s on 4 vCPUs (AMD EPYC).", "r²SCAN relaxation (4 atoms, 2,970 k-points, 15 steps): 16 s on 16 vCPUs (AMD EPYC).", "r²SCAN single point with band energies (4 atoms, 672 k-points, bands at 478 k-points): 13 s on 4 vCPUs (AMD EPYC).", "Together these used 13 vCPU-minutes."]}}